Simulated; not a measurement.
{"formula": "Rb3K2AgI6", "space_group": "C2/m", "property": "relaxed structure and formation energy", "method": {"name": "r²SCAN+rVV10", "program": "our DFT code"}, "notes": ["The values with spin–orbit coupling rest on a further run, with no atom moved. All the others leave it out. In our tests on six compounds, our DFT code and VASP differed by 0.01 eV per atom on average in the coupling's effect on the formation energy.", "The hull is built from a list of measured and predicted phases of these elements, in the same method. Most of those were relaxed by a learned potential and then loosely by DFT, which in a few left the potential's cell as it was.", "In our tests the cohesive energies of 22 transition metals missed by 0.4 eV per atom on average, and a compound carries its elements' errors in proportion.", "A label such as Rb1 counts that element's sites, in the structure's order.", "The formation energy is relative to bcc Rb, bcc K, fcc Ag and solid I₂.", "Our list of phases has no other structure of this formula, so none was compared.", "r²SCAN+rVV10 puts Cu's and Ag's filled d levels too high, so such a compound's gap is typically 1 to 2 eV too narrow, and can close.", "With spin–orbit coupling a gap in r²SCAN+rVV10 is usually too narrow, so it needn't be nearer the real one than the gap without."], "caution": "Some of these results are doubtful; see the notes after them.", "structure": {"cell": {"a": 8.528, "b": 14.721, "c": 8.594, "beta": 109.41}, "sites": [["Rb", "2a", 0, 0, 0], ["Rb", "4g", 0, 0.3246, 0], ["K", "4h", 0, 0.164, 0.5], ["Ag", "2d", 0, 0.5, 0.5], ["I", "4i", 0.2694, 0, 0.729], ["I", "8j", 0.2744, 0.1536, 0.2807]], "relaxed_in": "r²SCAN+rVV10", "before_relaxation": {"source": "a calculated one from the Alexandria database", "space_group": "C2/m", "cell": {"a": 8.696, "b": 15.519, "c": 8.79, "beta": 108.36}, "sites": [["Rb", "2a", 0, 0, 0], ["Rb", "4g", 0, 0.3339, 0], ["K", "4h", 0, 0.1722, 0.5], ["Ag", "2d", 0, 0.5, 0.5], ["I", "4i", 0.2917, 0, 0.6918], ["I", "8j", 0.2485, 0.164, 0.2566]]}}, "values": {"formation_energy_eV_per_atom": -1.425, "energy_above_hull_meV_per_atom": 49, "cohesive_energy_eV_per_atom": 2.78, "band_gap_eV": 3.33, "gap_is_direct": false, "least_direct_gap_eV": 3.35, "density_g_per_cm3": 3.93, "volume_Å3_per_atom": 42.4, "magnetic_order": "none", "formation_energy_with_spin_orbit_eV_per_atom": -1.411, "band_gap_with_spin_orbit_eV": 3.22, "least_direct_gap_with_spin_orbit_eV": 3.28, "dimensions_of_bonding": 3, "is_polar": false, "nearest_neighbours_Å": {"Ag–I": 3.16, "K–I": 3.46, "Rb–I": 3.56}, "neighbours": {"Rb1": "6 I (4 at 3.56 and 2 at 3.78 Å) [RbI₆ octahedron, angles 79 to 101°]", "Rb2": "6 I (2 at 3.56, 2 at 3.59 and 2 at 3.73 Å) [RbI₆ octahedron, angles 78 to 98°]", "K": "6 I (4 at 3.46 and 2 at 3.47 Å) [KI₆ octahedron, angles 79 to 96°]", "Ag": "6 I (4 at 3.16 and 2 at 3.21 Å) [AgI₆ octahedron]", "I1": "1 Ag at 3.21 Å, 2 K at 3.46 Å and 3 Rb (2 at 3.59 and 1 at 3.78 Å)", "I2": "1 Ag at 3.16 Å, 2 K at 3.46 and 3.47 Å and 3 Rb (2 at 3.56 and 1 at 3.73 Å)"}, "lowest_mixture_of_other_formulas": [{"formula": "Rb2AgI3", "space_group": "Pnma", "share_of_atoms": 0.5, "formation_energy_eV_per_atom": -1.249, "structure_is_from": "the Materials Project"}, {"formula": "KI", "space_group": "Fm-3m", "share_of_atoms": 0.333, "formation_energy_eV_per_atom": -1.693, "structure_is_from": "the Materials Project"}, {"formula": "RbI", "space_group": "Fm-3m", "share_of_atoms": 0.167, "formation_energy_eV_per_atom": -1.71, "structure_is_from": "the Materials Project"}], "energy_above_that_mixture_meV_per_atom": 49}, "notes_on_the_results": {"notes": ["DFT reaches this structure both by itself and after a learned potential has taken the relaxation's first steps. No distortion of lower symmetry was looked for, except any that an order of spins or orbitals brings, so the crystal may be unstable against one.", "The crystal's relaxation moved far from the starting structure.", "No moments survive from a start with parallel spins.", "The band gap is indirect, from a point near k = (0.18, 0.42, −0.24) to Γ. At their nearest, the two edges' k-points lie 0.26 Å⁻¹ apart. The least direct gap lies at Γ. Here k is in the reciprocal axes of the conventional cell."], "on_the_method": {"known_error": "On compounds with a large volume per atom in our tests, it missed measured formation enthalpies by 0.06 eV per atom and volumes by 1.7% on average. Its competing phases and elements may have used any of our builds. Put on one zero, their energies agreed within 0.13 meV per atom in nine of ten, but about one magnetic run in fifty ended in another state."}}, "run_times": {"relaxation_and_ground_state": ["The learned potential PET-MAD, first guess at the structure, which DFT may not use (12 atoms): 15 s on 4 vCPUs (AMD EPYC).", "Our DFT code, r²SCAN+rVV10 single point, 2 runs (12 atoms, 3×3×3 k-mesh, spin-polarised): 6 to 12 s each on 16 vCPUs (Intel Xeon).", "Our DFT code, r²SCAN+rVV10 single point (12 atoms, 16 k-points): 5 s on 4 vCPUs (AMD EPYC).", "Our DFT code, r²SCAN+rVV10 relaxation, 3 runs (12 atoms): from 7 s (3×3×3 k-mesh, 6 steps) to 8 s (18 k-points, 7 steps) on 16 vCPUs (AMD EPYC), summing to 22 s.", "Our DFT code, r²SCAN+rVV10 single point with band energies, 2 runs (12 atoms, 3×3×3 k-mesh): 7 s (bands at 51 k-points) and 7 s (bands at 33 k-points) on 16 vCPUs (AMD EPYC).", "Our DFT code, r²SCAN+rVV10+SOC single point with band energies, 2 runs (12 atoms, 16 k-points): 8 s (bands at 11 k-points) and 17 s (with a search for the band edges over many further k-points) on 16 vCPUs.", "Together these used 22 vCPU-minutes."]}}